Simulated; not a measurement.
{"formula": "CaYON", "space_group": "P4/mmm", "property": "relaxed structure and formation energy", "method": {"name": "r²SCAN", "program": "dft", "known_error": "On compounds other than oxides and halides in our tests, it missed measured formation enthalpies by 0.06 eV per atom and volumes by 1.6% on average. Its competing phases and elements may have used any of our builds. Put on one zero, their energies agreed within 0.13 meV per atom in nine of ten, but about one magnetic run in fifty ended in another state."}, "notes": ["A learned potential took the relaxation's first steps, and DFT finished it. No distortion of lower symmetry was looked for, except any that an order of spins or orbitals brings, so the crystal may be unstable against one.", "The hull is built from a list of measured and predicted phases of these elements, in the same method. Most of those were relaxed by a learned potential and then loosely by DFT, which in a few left the potential's cell as it was.", "In our tests the cohesive energies of 22 transition metals missed by 0.4 eV per atom on average, and a compound carries its elements' errors in proportion.", "Our list of phases has no other structure of this formula, so none was compared.", "The gap in r²SCAN is typically 20 to 30% too narrow, by our tests."], "structure": {"cell": {"a": 3.424, "c": 4.867}, "sites": [["Ca", "1a", 0, 0, 0], ["Y", "1d", 0.5, 0.5, 0.5], ["O", "1c", 0.5, 0.5, 0], ["N", "1b", 0, 0, 0.5]], "relaxed_in": "r²SCAN", "before_relaxation": {"source": "a calculated one from the Open Quantum Materials Database", "space_group": "P4/mmm", "cell": {"a": 3.419, "c": 4.878}, "sites": [["Ca", "1a", 0, 0, 0], ["Y", "1d", 0.5, 0.5, 0.5], ["O", "1c", 0.5, 0.5, 0], ["N", "1b", 0, 0, 0.5]]}}, "values": {"formation_energy_eV_per_atom": -2.538, "energy_above_hull_meV_per_atom": 51, "cohesive_energy_eV_per_atom": 6.0, "band_gap_eV": 1.12, "gap_is_direct": true, "least_direct_gap_eV": 1.12, "density_g_per_cm3": 4.63, "volume_Å3_per_atom": 14.27, "magnetic_order": "none", "dimensions_of_bonding": 3, "is_polar": false, "nearest_neighbours_Å": {"Ca–O": 2.42, "Y–N": 2.42}, "neighbours": {"Ca": "4 O at 2.42 Å and 2 N at 2.43 Å [CaO₄N₂ octahedron]", "Y": "4 N at 2.42 Å and 2 O at 2.43 Å [YN₄O₂ octahedron]", "O": "4 Ca at 2.42 Å and 2 Y at 2.43 Å", "N": "4 Y at 2.42 Å and 2 Ca at 2.43 Å"}, "shortest_distances_of_other_pairs_Å": {"Ca–Ca": 3.42, "Y–Y": 3.42, "Ca–Y": 3.43}, "lowest_mixture_of_other_formulas": [{"formula": "CaO", "space_group": "Fm-3m", "share_of_atoms": 0.5, "formation_energy_eV_per_atom": -3.219, "structure_is_from": "the Materials Project"}, {"formula": "YN", "space_group": "Fm-3m", "share_of_atoms": 0.5, "formation_energy_eV_per_atom": -1.959, "structure_is_from": "the Materials Project"}], "energy_above_that_mixture_meV_per_atom": 51}, "notes_on_the_results": {"notes": ["Through its 4 O and 2 N, Ca shares edges with 4 Ca and 8 Y, and corners with 6 Ca (Ca–O/N–Ca 180°). Through its 2 O and 4 N, Y shares edges with 8 Ca and 4 Y, and corners with 6 Y (Y–N/O–Y 180°).", "The formation energy is relative to fcc Ca, hcp Y (ferromagnetic in r²SCAN, unlike the real metal; the moments lower that metal by about 40 meV per Y atom), O₂ molecules and N₂ molecules.", "No moments survive from a start with parallel spins.", "The band gap is direct, at Γ."]}, "run_times": {"relaxation_and_ground_state": ["The learned potential PET-MAD, first guess at the structure, which DFT may not use (4 atoms): 13 s on 4 vCPUs (Intel Xeon).", "r²SCAN single point, 2 runs (4 atoms): 5 s (150 k-points, spin-polarised) and 6 s (640 k-points) on 4 vCPUs (AMD EPYC).", "r²SCAN relaxation (4 atoms, 150 k-points, 4 steps): 6 s on 4 vCPUs (AMD EPYC).", "r²SCAN single point with band energies, 2 runs (4 atoms, 150 k-points): 5 s (bands at 3 k-points) and 8 s (bands at 100 k-points) on 4 vCPUs (AMD EPYC).", "Together these used 2.9 vCPU-minutes."]}}